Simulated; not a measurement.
{"formula": "Ca2InSn", "space_group": "P4/mmm", "property": "relaxed structure and formation energy", "method": {"name": "r²SCAN", "program": "dft", "known_error": "On alloys and other crystals with few anions or none in our tests, it missed measured formation enthalpies by 0.05 eV per atom and volumes by 1.5% on average. Its competing phases and elements may have used any of our builds. Put on one zero, their energies agreed within 0.13 meV per atom in nine of ten, but about one magnetic run in fifty ended in another state."}, "notes": ["A learned potential took the relaxation's first steps, and DFT finished it. No distortion of lower symmetry was looked for, except any that an order of spins or orbitals brings, so the crystal may be unstable against one.", "The values with spin–orbit coupling rest on a further run, with no atom moved. All the others leave it out.", "The hull is built from a list of measured and predicted phases of these elements, in the same method. Most of those were relaxed by a learned potential and then loosely by DFT, which in a few left the potential's cell as it was.", "The states at the Fermi level are averaged over about 0.1 eV.", "The formation energy is relative to fcc Ca, tetragonal In and grey Sn.", "r²SCAN puts grey tin, the reference for Sn, about 0.1 eV per atom too far below white tin, the metal (against the real difference in Mehl et al., arXiv:2010.07168). So a metal's formation energy can be about 0.1 eV too high for each Sn atom, as our fit to measured intermetallics also finds, with a wide scatter. That changes its energy above the hull only where elemental Sn is a competing phase."], "caution": "Some of these results are doubtful; see the notes after them.", "values": {"formation_energy_eV_per_atom": -0.637, "energy_above_hull_meV_per_atom": 60, "cohesive_energy_eV_per_atom": 3.09, "band_gap_eV": 0.0, "states_at_fermi_level_per_eV_per_atom": 0.31, "unenhanced_sommerfeld_coefficient_mJ_per_K2_per_mol_of_atoms": 0.74, "density_g_per_cm3": 4.7, "volume_Å3_per_atom": 27.71, "magnetic_order": "none", "formation_energy_with_spin_orbit_eV_per_atom": -0.64, "band_gap_with_spin_orbit_eV": 0.0, "states_at_fermi_level_with_spin_orbit_per_eV_per_atom": 0.31, "dimensions_of_bonding": 3, "is_polar": false, "nearest_neighbours_Å": {"Ca–In": 3.36, "Ca–Sn": 3.36}, "neighbours": {"Ca": "4 In at 3.36 Å, 4 Sn at 3.36 Å and 4 Ca at 3.48 Å [cuboctahedron]", "In": "8 Ca at 3.36 Å and 4 Sn at 3.48 Å [cuboctahedron]", "Sn": "8 Ca at 3.36 Å and 4 In at 3.48 Å [cuboctahedron]"}, "lowest_mixture_of_other_formulas": [{"formula": "CaIn2", "space_group": "P6_3/mmc", "share_of_atoms": 0.375, "formation_energy_eV_per_atom": -0.594, "structure_is_from": "the Materials Project"}, {"formula": "Ca2Sn", "space_group": "Pnma", "share_of_atoms": 0.375, "formation_energy_eV_per_atom": -0.766, "structure_is_from": "the Materials Project"}, {"formula": "CaSn", "space_group": "Cmcm", "share_of_atoms": 0.25, "formation_energy_eV_per_atom": -0.75, "structure_is_from": "the Materials Project"}], "energy_above_that_mixture_meV_per_atom": 60}, "structure": {"cell": {"a": 4.925, "c": 4.571}, "sites": [["Ca", "2e", 0, 0.5, 0.5], ["In", "1a", 0, 0, 0], ["Sn", "1c", 0.5, 0.5, 0]], "relaxed_in": "r²SCAN", "before_relaxation": {"source": "a calculated one from the Alexandria database", "space_group": "P4/mmm", "cell": {"a": 4.943, "c": 4.59}, "sites": [["Ca", "2e", 0, 0.5, 0.5], ["In", "1a", 0, 0, 0], ["Sn", "1c", 0.5, 0.5, 0]]}}, "notes_on_the_results": {"notes": ["Another structure of this formula, one from Alexandria in space group P2_1/m, lies 43 meV per atom below the crystal. That structure has a formation energy of −0.680 eV per atom and 30.7 Å³ per atom, and is listed with 8 atoms in its primitive cell. On its own mesh of k-points, that structure's gap is zero in r²SCAN.", "No lower state came from starting with parallel or opposed spins."]}, "run_times": {"relaxation_and_ground_state": ["The learned potential PET-MAD, first guess at the structure, which DFT may not use (4 atoms): 19 s on 4 vCPUs (Intel Xeon).", "r²SCAN single point, 8 runs: from 5 s (4 atoms, 288 k-points, spin-polarised, light settings) to 17 s (8 atoms, 144 k-points, spin-polarised, light settings) on 4 vCPUs, summing to 69 s.", "r²SCAN relaxation (4 atoms, 360 k-points, 4 steps): 14 s on 4 vCPUs (Intel Xeon).", "r²SCAN relaxation (4 atoms, 1,936 k-points, 5 steps): 11 s on 16 vCPUs (Intel Xeon).", "r²SCAN single point with band energies (4 atoms, 384 k-points, bands at 193 k-points): 12 s on 4 vCPUs (Intel Xeon).", "r²SCAN single point with density of states (4 atoms, 1,372 k-points): 20 s on 4 vCPUs (Intel Xeon).", "r²SCAN+SOC single point with density of states (4 atoms, 1,372 k-points): 25 s on 16 vCPUs (Intel Xeon).", "Together these used 19 vCPU-minutes."]}}